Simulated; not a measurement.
{"formula": "LaInO3", "space_group": "Pnma", "property": "Seebeck coefficient against doping and temperature", "of": {"carriers": "electrons"}, "method": {"name": "Boltzmann equation at a constant relaxation time, on HSE06's bands with spin–orbit coupling, as our own script fitted them to its levels and r²SCAN's", "program": "The DFT code and BoltzTraP2 26.3.1", "known_error": "In our only tests with gaps over 1 eV in r²SCAN, on three oxides and TiCoSb, whose gaps reach 2.2 eV, it fell short of all 14 measured coefficients, typically by a third."}, "notes": ["BoltzTraP2 interpolated the bands from 125 k-points that symmetry leaves distinct, and misses further points near the edges by about 1 meV.", "Each mass is that of one parabolic band with as many electrons and the same conductivity or Seebeck coefficient.", "The values without an axis are for grains of all orientations side by side.", "While one sign of carrier conducts, the coefficient depends on how the relaxation time changes with energy, and not on its length. The second set of values has scattering in proportion to the density of states, which in doped crystals missed measurements by more, nearly always falling short, and sometimes had the wrong sign.", "The highest power factor is sought among the dopings of 10¹⁷ to 10²¹ per cm³ that give the coefficient the carriers' own sign, and leave the Fermi level within 0.5 eV of the gap.", "Doping only moves the Fermi level in the static crystal's bands, which is crude at 10²¹ per cm³. Phonon drag and polarons are left out, and whether the crystal can be so doped or so heated isn't calculated.", "The remaining notes are on the crystal's structure and ground state.", "The gap in r²SCAN is typically 20 to 30% too narrow, by our tests."], "caution": "Some of these results are doubtful; see the notes after them.", "values": {"net_doping_per_cm3": [1e+18, 1e+19, 1e+20, 1e+21], "seebeck_coefficient_microvolt_per_K": {"300 K": [-386, -197, -61, null], "600 K": [-476, -281, -112, null], "900 K": [-530, -334, -153, null]}, "seebeck_coefficient_with_scattering_by_density_of_states_microvolt_per_K": {"300 K": [-337, -155, -39, null], "600 K": [-427, -235, -77, null], "900 K": [-480, -285, -111, null]}, "seebeck_coefficient_by_axis_microvolt_per_K": {"a": {"300 K": [-386, -196, -60, null], "600 K": [-476, -281, -112, null], "900 K": [-529, -333, -152, null]}, "b": {"300 K": [-385, -196, -61, null], "600 K": [-476, -281, -112, null], "900 K": [-530, -333, -152, null]}, "c": {"300 K": [-386, -197, -61, null], "600 K": [-477, -282, -113, null], "900 K": [-531, -335, -154, null]}}, "conductivity_over_relaxation_time_1e18_per_ohm_m_s": {"300 K": [0.064, 0.64, 6.1, null], "600 K": [0.062, 0.62, 6.0, null], "900 K": [0.061, 0.61, 5.9, null]}, "conductivity_over_relaxation_time_by_axis_1e18_per_ohm_m_s": {"a": {"300 K": [0.072, 0.71, 6.8, null], "600 K": [0.07, 0.69, 6.7, null], "900 K": [0.068, 0.67, 6.5, null]}, "b": {"300 K": [0.06, 0.59, 5.6, null], "600 K": [0.058, 0.58, 5.5, null], "900 K": [0.056, 0.56, 5.4, null]}, "c": {"300 K": [0.061, 0.6, 5.8, null], "600 K": [0.059, 0.59, 5.8, null], "900 K": [0.058, 0.58, 5.7, null]}}, "fermi_level_above_the_conduction_band_bottom_eV": {"300 K": [-0.05, 0.02, 0.17, null], "600 K": [-0.16, -0.03, 0.16, null], "900 K": [-0.28, -0.1, 0.14, null]}, "conductivity_mass_in_electron_masses": {"300 K": [0.44, 0.44, 0.46, null], "600 K": [0.45, 0.45, 0.47, null], "900 K": [0.46, 0.47, 0.48, null]}, "seebeck_mass_in_electron_masses": {"300 K": [0.43, 0.43, 0.44, null], "600 K": [0.44, 0.44, 0.45, null], "900 K": [0.44, 0.44, 0.45, null]}, "highest_power_factor_over_relaxation_time_1e10_W_per_m_K2_s": {"300 K": 2.7, "600 K": 7.6, "900 K": 14}, "doping_at_that_power_factor_per_cm3": {"300 K": 3e+19, "600 K": 7e+19, "900 K": 1e+20}, "seebeck_coefficient_at_that_power_factor_microvolt_per_K": {"300 K": -129, "600 K": -131, "900 K": -132}, "gap_of_these_bands_eV": 4.31}, "structure": {"cell": {"a": 5.949, "b": 8.252, "c": 5.734}, "sites": [["La", "4c", 0.0533, 0.25, 0.4845], ["In", "4a", 0, 0, 0], ["O", "4c", 0.4552, 0.25, 0.6129], ["O", "8d", 0.1984, 0.5598, 0.6961]], "relaxed_in": "r²SCAN", "starting_structure": "a measured one from the Crystallography Open Database"}, "ground_state": {"method": "r²SCAN", "program": "dft", "energy_above_hull_meV_per_atom": 0, "magnetic_order": "none"}, "notes_on_the_results": {"notes": ["The bands are r²SCAN's, corrected by a fit to HSE06's own levels at 50 k-points. Near the edges the fit misses a point that is left out of it by about 10 meV, on average.", "The bands have a gap of 4.31 eV, against a gap of 3.50 eV in r²SCAN with spin–orbit coupling. HSE06 places f bands only roughly, so these results would be unreliable if the narrow f bands of La lay near a band edge, which this calculation doesn't tell.", "Within 0.3 eV of their bottom, the conduction bands have minima at Γ (one valley). Near the valence band's top the fit misses one of HSE06's own levels by 35 meV.", "A null Seebeck coefficient at one doping is where the Fermi level would lie over 0.5 eV beyond the gap, which wasn't calculated.", "The remaining notes are on the crystal's structure and ground state.", "Only estimates put some other structures of this formula higher, so one may still be lower. They rest partly on a stored DFT result in the DFT code's r²SCAN, and partly on structures that a learned potential relaxed, and DFT didn't."]}, "run_times": {"this_property": ["r²SCAN+SOC single point with band energies, 6 runs (20 atoms, 36 k-points): from 34 s (bands at 14 k-points) to 2.3 min (bands at 29 k-points) on 16 vCPUs, summing to 8.0 min.", "Gaussian-process model of a hybrid's correction to the bands, 4 runs: 1 to 2 s each on 4 vCPUs (Intel Xeon), summing to 6 s.", "HSE06+SOC single point with band energies, 4 runs (20 atoms, 18 k-points, light settings): from 9.3 min (bands at 9 k-points) to 30 min (bands at 12 k-points) on 32 vCPUs (AMD EPYC), summing to 60 min.", "BoltzTraP2, band interpolation and Boltzmann transport (20 atoms, 16 bands, 125 irreducible k-points): 5 s on 4 vCPUs (Intel Xeon).", "BoltzTraP2, band interpolation and search for valleys (20 atoms, 16 bands, 125 irreducible k-points): 2 s on 4 vCPUs (Intel Xeon).", "Together these used 34 vCPU-hours."]}}